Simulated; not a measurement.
{"formula": "Ca3BiP", "space_group": "Pm-3m", "property": "electric field gradients and quadrupole couplings", "method": {"name": "r²SCAN+rVV10", "program": "dft", "known_error": "In our tests on 74 crystals, 83 quadrupole couplings of various elements lay typically 10% from the measured ones, and within 25% four times in five, though small ones can be far off."}, "notes": ["The gradients are for atoms at rest. Vzz is the tensor's principal value of largest size. A coupling is the size of eQVzz/h, for the isotope's tabulated quadrupole moment Q (Stone, IAEA, INDC(NDS)-0833, 2021).", "Spin–orbit coupling is left out, which can move the gradients at and beside Bi. In our tests it moved some heavy elements' by next to nothing, and Bi's in Bi₂Se₃ by over half.", "The remaining notes are on the crystal's structure and ground state.", "The ground state's two gaps alone don't show whether spin–orbit coupling has inverted the bands.", "Without spin–orbit coupling, the gap in r²SCAN+rVV10 of a compound of Pb, Bi or Po can be far wider than the real one, as it is in PbTe and Bi₂Te₃.", "With spin–orbit coupling a gap in r²SCAN+rVV10 is usually too narrow, unless the bands are inverted, so it needn't be nearer the real one than the gap without."], "caution": "The crystal's structure or ground state is in some doubt; see the notes after the results.", "values": {"sites": {"Ca": {"Vzz_1e21_V_per_m2": -8.12, "asymmetry": 0.0, "Vzz_axis": "along ⟨100⟩ (towards a neighbouring P)", "isotope": "43Ca", "quadrupole_coupling_size_MHz": 8.01, "highest_NQR_line_MHz": 1.72}, "Bi": {"Vzz_1e21_V_per_m2": 0.0}, "P": {"Vzz_1e21_V_per_m2": 0.0}}}, "structure": {"cell": {"a": 5.386}, "sites": [["Ca", "3c", 0, 0.5, 0.5], ["Bi", "1a", 0, 0, 0], ["P", "1b", 0.5, 0.5, 0.5]], "relaxed_in": "r²SCAN+rVV10", "starting_structure": "a calculated one from the Materials Project"}, "ground_state": {"method": "r²SCAN+rVV10", "program": "dft", "energy_above_hull_meV_per_atom": 81, "magnetic_order": "none"}, "notes_on_the_results": {"notes": ["Among the atoms of Ca, Vzz lies along 3 different directions.", "The remaining notes are on the crystal's structure and ground state.", "The crystal lies 81 meV per atom above another structure of this formula, one from OQMD in space group Pnma."]}, "run_times": {"this_property": ["r²SCAN+rVV10 single point with electric field gradients (5 atoms, 256 k-points): 6 s on 4 vCPUs (AMD EPYC)."]}}